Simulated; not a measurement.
{"series": "the step H in the O vacancy → the vacancy + H on a nearby anion, in a cell of charge +1, at the O vacancy of amorphous Al₂O₃ in a stack of amorphous Al₂O₃ on SnO(001), by its depth at interface 1, SnO(001) under amorphous Al₂O₃", "what_changes": "its depth, and with it the local bonds and strain, which differ from site to site", "about": "These values are gathered from the members' own records, and the series may have further members that aren't given here. A pair of members is compared in the methods that have both. The methods disagree on it if two put it in opposite orders, each by more than any stated margin, and it's otherwise too close to tell if one is within that margin. Signs are counted likewise. A percentage is null where the mean size is within the margin. Agreement between methods doesn't show that they're right.", "quantities": [{"quantity": "the barrier from the start, in eV", "methods_and_checks": ["Plane-wave PAW DFT, with waves that fade out about a cutoff of 510 eV and end at 561, the one k-point (¼, ¼, ¼) and 0.01 eV of Gaussian smearing. A learned potential proposed each route, and r²SCAN and HSE06 each relaxed its ends and its elastic band, unless a member's note says otherwise. The other hybrids are single points on HSE06's path, and the other functionals on r²SCAN's. Each member has its own lowest route, so the partner atoms can differ, as well as what the series changes. A route has a start and an end. Each is this route's own local minimum, with the reactants or the products side by side, and their lowest form can lie well under it. In this stack r²SCAN has rVV10 and HSE06 has D3(BJ), and the others have no dispersion. Against 10 measured activation energies of H₂'s reaction with dangling bonds and of the H's loss, with zero-point terms, HSE06 was 0.35 eV off on average (16% of their size). That missed our marks, but beat predicting no change between like cases. The others' mean misses were: HISS 0.36 eV (17%), r²SCAN 0.39 eV (18%). At the Si and Ge of a channel, its barriers counted from H₂ in the gas were on average 0.33 eV too low (21%), and its energies to free an H atom 0.48 eV too high (18%). Some of the measured barriers count from H₂ dissolved in the oxide, which could move that first error by 0.1 eV (6%) either way. Those are all in Si, SiGe, SiC or SiO₂, and no other material's, passivant's or step's energy was checked."], "members": [{"member": "at a depth of 1.1 Å (O179, which was bonded to two Al)", "HSE06": 2.06, "HISS": 2.28, "r²SCAN": 2.13}, {"member": "at a depth of 1.7 Å (O174, which was bonded to two Al)", "note": "In r²SCAN another route's end, with the products placed otherwise, lies 0.84 eV under this one's, so the barrier from there is that much higher.", "HSE06": 2.22, "HISS": 2.47, "r²SCAN": 2.22}, {"member": "at a depth of 2.7 Å (O216, which was bonded to three Al)", "note": "In HSE06 the program warned that an end may lie above its minimum, which would make the barrier from it too low. In r²SCAN the end lies under 0.03 eV below the top, and so is hardly a minimum. In r²SCAN another route's end, with the products placed otherwise, lies 0.94 eV under this one's, so the barrier from there is that much higher.", "HSE06": 2.21, "HISS": 2.45, "r²SCAN": 2.27}, {"member": "at a depth of 6.0 Å (O198, which was bonded to three Al)", "HSE06": 2.62, "HISS": 2.88, "r²SCAN": 2.57}], "agreement": {"margin": 0.05, "all methods": {"on_each_member's_sign": {"agree": 4, "disagree": 0}, "on_each_pair's_order": {"agree": 5, "disagree": 0, "too_close_to_tell": 1}}, "HISS against HSE06": {"on_each_member's_sign": {"agree": 4, "disagree": 0}, "on_each_pair's_order": {"agree": 5, "disagree": 0, "too_close_to_tell": 1}, "mean_difference": 0.242, "mean_absolute_difference_as_percent_of_the_mean_size": 10.6, "mean_absolute_difference_in_changes_between_members_as_percent_of_their_mean_size": 7.7}, "r²SCAN against HSE06": {"on_each_member's_sign": {"agree": 4, "disagree": 0}, "on_each_pair's_order": {"agree": 5, "disagree": 0, "too_close_to_tell": 1}, "mean_difference": 0.02, "mean_absolute_difference_as_percent_of_the_mean_size": 2.0, "mean_absolute_difference_in_changes_between_members_as_percent_of_their_mean_size": 24.9}}}, {"quantity": "the reverse barrier, in eV", "methods_and_checks": ["Plane-wave PAW DFT, with waves that fade out about a cutoff of 510 eV and end at 561, the one k-point (¼, ¼, ¼) and 0.01 eV of Gaussian smearing. A learned potential proposed each route, and r²SCAN and HSE06 each relaxed its ends and its elastic band, unless a member's note says otherwise. The other hybrids are single points on HSE06's path, and the other functionals on r²SCAN's. Each member has its own lowest route, so the partner atoms can differ, as well as what the series changes. A route has a start and an end. Each is this route's own local minimum, with the reactants or the products side by side, and their lowest form can lie well under it. In this stack r²SCAN has rVV10 and HSE06 has D3(BJ), and the others have no dispersion. Against 10 measured activation energies of H₂'s reaction with dangling bonds and of the H's loss, with zero-point terms, HSE06 was 0.35 eV off on average (16% of their size). That missed our marks, but beat predicting no change between like cases. The others' mean misses were: HISS 0.36 eV (17%), r²SCAN 0.39 eV (18%). At the Si and Ge of a channel, its barriers counted from H₂ in the gas were on average 0.33 eV too low (21%), and its energies to free an H atom 0.48 eV too high (18%). Some of the measured barriers count from H₂ dissolved in the oxide, which could move that first error by 0.1 eV (6%) either way. Those are all in Si, SiGe, SiC or SiO₂, and no other material's, passivant's or step's energy was checked."], "members": [{"member": "at a depth of 1.1 Å (O179, which was bonded to two Al)", "HSE06": 1.58, "HISS": 1.69, "r²SCAN": 1.46}, {"member": "at a depth of 1.7 Å (O174, which was bonded to two Al)", "note": "In r²SCAN another route's end, with the products placed otherwise, lies 0.84 eV under this one's, so the barrier from there is that much higher.", "HSE06": 0.51, "HISS": 0.58, "r²SCAN": 0.37}, {"member": "at a depth of 2.7 Å (O216, which was bonded to three Al)", "note": "In HSE06 the program warned that an end may lie above its minimum, which would make the barrier from it too low. In r²SCAN the end lies under 0.03 eV below the top, and so is hardly a minimum. In r²SCAN another route's end, with the products placed otherwise, lies 0.94 eV under this one's, so the barrier from there is that much higher.", "HSE06": 0.09, "HISS": 0.12, "r²SCAN": 0.02}, {"member": "at a depth of 6.0 Å (O198, which was bonded to three Al)", "HSE06": 0.29, "HISS": 0.35, "r²SCAN": 0.2}], "agreement": {"margin": 0.05, "all methods": {"on_each_member's_sign": {"agree": 3, "disagree": 0, "too_close_to_tell": 1}, "on_each_pair's_order": {"agree": 6, "disagree": 0}}, "HISS against HSE06": {"on_each_member's_sign": {"agree": 4, "disagree": 0}, "on_each_pair's_order": {"agree": 6, "disagree": 0}, "mean_difference": 0.0675, "mean_absolute_difference_as_percent_of_the_mean_size": 10.9, "mean_absolute_difference_in_changes_between_members_as_percent_of_their_mean_size": 5.3}, "r²SCAN against HSE06": {"on_each_member's_sign": {"agree": 3, "disagree": 0, "too_close_to_tell": 1}, "on_each_pair's_order": {"agree": 6, "disagree": 0}, "mean_difference": -0.105, "mean_absolute_difference_as_percent_of_the_mean_size": 17.0, "mean_absolute_difference_in_changes_between_members_as_percent_of_their_mean_size": 5.1}}}, {"quantity": "the reaction energy, in eV", "methods_and_checks": ["Plane-wave PAW DFT, with waves that fade out about a cutoff of 510 eV and end at 561, the one k-point (¼, ¼, ¼) and 0.01 eV of Gaussian smearing. A learned potential proposed each route, and r²SCAN and HSE06 each relaxed its ends and its elastic band, unless a member's note says otherwise. The other hybrids are single points on HSE06's path, and the other functionals on r²SCAN's. Each member has its own lowest route, so the partner atoms can differ, as well as what the series changes. A route has a start and an end. Each is this route's own local minimum, with the reactants or the products side by side, and their lowest form can lie well under it. In this stack r²SCAN has rVV10 and HSE06 has D3(BJ), and the others have no dispersion. Against 10 measured activation energies of H₂'s reaction with dangling bonds and of the H's loss, with zero-point terms, HSE06 was 0.35 eV off on average (16% of their size). That missed our marks, but beat predicting no change between like cases. The others' mean misses were: HISS 0.36 eV (17%), r²SCAN 0.39 eV (18%). At the Si and Ge of a channel, its barriers counted from H₂ in the gas were on average 0.33 eV too low (21%), and its energies to free an H atom 0.48 eV too high (18%). Some of the measured barriers count from H₂ dissolved in the oxide, which could move that first error by 0.1 eV (6%) either way. Those are all in Si, SiGe, SiC or SiO₂, and no other material's, passivant's or step's energy was checked."], "members": [{"member": "at a depth of 1.1 Å (O179, which was bonded to two Al)", "HSE06": 0.48, "HISS": 0.59, "r²SCAN": 0.67}, {"member": "at a depth of 1.7 Å (O174, which was bonded to two Al)", "note": "In r²SCAN another route's end, with the products placed otherwise, lies 0.84 eV under this one's, so the barrier from there is that much higher.", "HSE06": 1.71, "HISS": 1.89, "r²SCAN": 1.85}, {"member": "at a depth of 2.7 Å (O216, which was bonded to three Al)", "note": "In HSE06 the program warned that an end may lie above its minimum, which would make the barrier from it too low. In r²SCAN the end lies under 0.03 eV below the top, and so is hardly a minimum. In r²SCAN another route's end, with the products placed otherwise, lies 0.94 eV under this one's, so the barrier from there is that much higher.", "HSE06": 2.12, "HISS": 2.33, "r²SCAN": 2.25}, {"member": "at a depth of 6.0 Å (O198, which was bonded to three Al)", "HSE06": 2.34, "HISS": 2.53, "r²SCAN": 2.37}], "agreement": {"margin": 0.05, "all methods": {"on_each_member's_sign": {"agree": 4, "disagree": 0}, "on_each_pair's_order": {"agree": 6, "disagree": 0}}, "HISS against HSE06": {"on_each_member's_sign": {"agree": 4, "disagree": 0}, "on_each_pair's_order": {"agree": 6, "disagree": 0}, "mean_difference": 0.172, "mean_absolute_difference_as_percent_of_the_mean_size": 10.4, "mean_absolute_difference_in_changes_between_members_as_percent_of_their_mean_size": 5.2}, "r²SCAN against HSE06": {"on_each_member's_sign": {"agree": 4, "disagree": 0}, "on_each_pair's_order": {"agree": 6, "disagree": 0}, "mean_difference": 0.123, "mean_absolute_difference_as_percent_of_the_mean_size": 7.4, "mean_absolute_difference_in_changes_between_members_as_percent_of_their_mean_size": 8.2}}}]}